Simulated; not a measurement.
{"formula": "Al4B6O15", "space_group": "R3", "property": "pair of antisites", "of": {"defect": "Al and B on each other's sites", "ends_as": "another defect, in which an exchanged atom lies far from the site that it was given", "charge": 0}, "method": {"name": "r²SCAN supercell, relaxed in a fixed cell", "program": "dft", "known_error": "It wasn't checked against measurement; in our tests larger cells changed it by up to 0.52 eV, and may change it by more where the two atoms aren't neighbours or leave their sites."}, "notes": ["Two nearby atoms of unlike elements, from among Al and B, were exchanged in a supercell of 100 atoms that repeats every 10.9 Å, and all atoms were relaxed in the fixed cell.", "Only the neutral defect was calculated, though in a crystal with a gap a charged one may cost less.", "An element's sites are numbered in the order in which the structure lists them.", "The remaining notes are on the crystal's structure and ground state.", "The gap in r²SCAN is typically 20 to 30% too narrow, by our tests."], "structure": {"cell": {"a": 11.44, "c": 6.48}, "sites": [["Al", "3a", 0, 0, 0], ["Al", "9b", 0.0243, 0.7675, 0.0578], ["B", "9b", 0.185, 0.0422, 0.3136], ["B", "9b", 0.1968, 0.1356, 0.6579], ["O", "9b", 0.0578, 0.155, 0.1805], ["O", "9b", 0.0702, 0.6844, 0.2594], ["O", "9b", 0.1549, 0.1176, 0.8594], ["O", "9b", 0.1622, 0.0274, 0.5254], ["O", "9b", 0.1748, 0.7979, 0.8999]], "relaxed_in": "r²SCAN", "starting_structure": "a calculated one from the Materials Project"}, "values": {"energy_to_exchange_two_nearby_atoms_eV": 2.99}, "ground_state": {"method": "r²SCAN", "program": "dft", "energy_above_hull_meV_per_atom": 0, "magnetic_order": "none"}, "notes_on_the_results": {"notes": ["The cheapest pair is Al2–B1 (2.78 Å), whose exchange takes 2.99 eV.", "The exchanged B ends 0.9 Å from the site that it was given, so the energy is that of what the swap turns into, and not of a plain pair of antisites. The distances that shorten by 0.4 Å or more, to under 3.6 Å, are 1 Al–O from 2.53 to 1.79 Å, 2 B–O from 1.91 to 1.47 Å, 1 Al–B from 3.33 to 2.85 Å, 1 B–B from 2.99 to 2.49 Å, 1 O–O from 2.76 to 2.33 Å, 1 B–O from 3.30 to 2.77 Å and 4 more, which may include new bonds. In all, 1 B and 1 O move by 0.7 to 0.9 Å.", "The crystal's gap in r²SCAN is 6.59 eV, and the swap leaves 2.0 electrons in it, about 0.4 eV above the valence band. Further filled levels lie up to about 0.2 eV above the valence band.", "A learned potential (PET-OMat) gave DFT its first guesses, and found no other low minimum by pushing the atoms around this pair, leaving aside any in which it goes back. Also relaxed: Al1–B1 (2.80 Å), 0.21 eV higher; Al1–B2 (2.98 Å) from its first guess, 0.31 eV higher; Al1–B2 (2.98 Å) from a pushed guess, 0.44 eV higher; Al2–B2 (2.99 Å), 0.69 eV higher; Al2–B2 (2.87 Å), 0.88 eV higher; Al2–B1 (3.20 Å), 0.91 eV higher; Al2–B1 (2.89 Å), 1.01 eV higher; Al2–B2 (2.83 Å), 1.13 eV higher."]}, "run_times": {"this_property": ["The learned potential PET-OMat, relaxations of a supercell with an antisite pair (100 atoms, 8 defect positions): 2.7 min on 16 vCPUs (AMD EPYC).", "r²SCAN relaxation in a fixed cell, 11 runs (100 atoms, 9 k-points): from 18 s to 32 s (both of those: 5 steps) on 16 vCPUs, summing to 4.2 min.", "r²SCAN single point, 21 runs (100 atoms): from 21 s to 62 s (both of those: 9 k-points, spin-polarised) on 16 vCPUs, summing to 11 min.", "r²SCAN single point, 2 runs (25 atoms): 22 s (36 k-points) and 30 s (108 k-points) on 4 vCPUs (Intel Xeon).", "Together these used 4.8 vCPU-hours.", "Its runs, timed or not, include those on the perfect crystal."]}}